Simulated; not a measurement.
{"formula": "Ti4RuZn3", "space_group": "P4/mmm", "property": "Mössbauer parameters", "of": {"nucleus": "99Ru"}, "method": {"name": "r²SCAN", "program": "dft", "known_error": "In our tests its isomer shifts missed 11 measured ones by 0.06 mm/s on average, of a range of 1.9."}, "notes": ["The parameters are for atoms at rest. Velocities are for the γ ray of 89.4 keV. The coupling is eQVzz, for the excited level's tabulated quadrupole moment Q of +231 mb (Stone, IAEA, INDC(NDS)-0833, 2021).", "The hyperfine field rests on the calculated magnetic order, leaves out its orbital and dipolar parts, which can be as large, and isn't given as a value. In our tests on two oxides, with parallel spins, it was 0.9 and 2.9 times the measured one.", "The isomer shift is against Ru metal, from the density at the nucleus by a straight line that is fitted to the measured shifts of 11 sites. Four of those are complex ions, which we calculated in salts of our own choice. We haven't compared this nucleus's calculated couplings with measured ones.", "The gradients are those of the magnetic state, whose order, uneven filling of the orbitals or slight distortion can give a site a gradient or an asymmetry that the structure's symmetry forbids."], "caution": "The crystal's structure or ground state is in some doubt; see the notes after the results.", "values": {"sites": {"Ru": {"isomer_shift_mm_per_s": 0.09, "quadrupole_coupling_mm_per_s": -0.07, "Vzz_1e21_V_per_m2": -0.95, "asymmetry": 0, "Vzz_axis": "along c", "contact_hyperfine_field_T": null}}}, "structure": {"cell": {"a": 3.1, "c": 12.503}, "sites": [["Ti", "2g", 0, 0, 0.1199], ["Ti", "2g", 0, 0, 0.3734], ["Ru", "1c", 0.5, 0.5, 0], ["Zn", "1d", 0.5, 0.5, 0.5], ["Zn", "2h", 0.5, 0.5, 0.2468]], "relaxed_in": "r²SCAN", "starting_structure": "a calculated one from the Alexandria database"}, "ground_state": {"method": "r²SCAN", "program": "dft", "energy_above_hull_meV_per_atom": 35, "magnetic_order": "antiferromagnetic", "kind_of_order_is_decided_in_this_method": false}, "notes_on_the_results": {"notes": ["At Ru the calculation gives a contact hyperfine field of zero.", "By Löwdin's projections, Ru's d orbitals hold 7.43 electrons, and dxy + dx²−y² − (dxz + dyz)/2 − dz² is −0.02, with z along the axis of Vzz. These counts move charge from anions to cations, so they compare only between sites with like neighbours, and to about 0.03 electron. A positive imbalance makes Vzz more positive, but uneven p orbitals, which aren't counted, often outweigh it.", "The remaining notes are on the crystal's structure and ground state.", "The magnetic order is undecided, since the lowest states are too close to rank with confidence. Only some starts reach its moments, and DFT often gives such a metal moments that the real one lacks, so this one's may not be real."]}, "run_times": {"this_property": ["r²SCAN single point with electric field gradients, 2 runs (8 atoms, spin-polarised): 76 s (1,536 k-points) and 1.9 min (3,380 k-points) on 16 vCPUs (AMD EPYC).", "r²SCAN single point (8 atoms, 726 k-points, spin-polarised): 2.7 min on 4 vCPUs (AMD EPYC).", "Together these used 61 vCPU-minutes."]}}